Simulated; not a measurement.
{"fragment": "Co(CO)(NO)", "formula": "CoCNO2", "face": "Co(0001)", "about": "Part of a network of reactions for the thermal atomic layer deposition of Co on itself. The slab was cut from the crystal at rev-vdW-DF2's lattice (a = 2.478, c = 4.003 Å), and is 6.0 Å thick, with its lowest 50% of atoms held. It's a magnet in rev-vdW-DF2, with up to 1.7 μB on an atom, and the learned potentials that proposed its structures take no spin. In rev-vdW-DF2's tests of this slab with Cl, CO and an adatom, a finer k-mesh than the energies' moved an energy of adsorption by up to 0.02 eV (1.2%), a wider cell (where the site was the same) by 0.01 eV (0.7%), and more held layers by 0.02 eV (0.9%), where the percentages are of those energies' mean size. r²SCAN+rVV10 makes the clean slab a stronger magnet than rev-vdW-DF2 does (1.80 μB an atom against 1.67), and can stand apart on it: counted from CH₄ and H₂, it puts a C atom 0.67 eV higher, against at most 0.13 on the pure metals without spin.", "method": "Plane-wave PAW DFT. rev-vdW-DF2 made the structures and vibrations, from starts that learned potentials proposed, and r²SCAN+rVV10, optB88-vdW and RPBE are single points on those structures. optB88-vdW is close kin to rev-vdW-DF2, so their agreement shows little, and RPBE has no dispersion, so it binds large fragments too weakly. A star marks what is adsorbed. Each fragment is alone in its cell on a clean face, where a film that grows is crowded and rough. Energies are electronic, with no zero-point energy unless they say so. The slab is Co64, with its lowest 32 atoms held, in a cell of 0.85 nm² by 22.5 Å, with a dipole correction. Its k-mesh is 2×2 shifted for structures and 3×3 shifted for energies, which are extrapolated from a Gaussian smearing of 0.2 eV. Each energy had a search for lower electronic states. rev-vdW-DF2's also tested for a magnet, and the other methods have spin only where it found one. Free molecules and solids were relaxed in rev-vdW-DF2 too, in cells and meshes of their own, and each method has one cutoff for them and the slab. Atoms count as bonded within 1.22 times the sum of their covalent radii plus 0.1 Å, and hollows of different stacking aren't told apart. Wavenumbers are with the slab held still, so by the reduced mass the stretch of a bond to one of its atoms is too low, by up to about half where that atom is much the lighter.", "search": "The learned potential PET-MAD relaxed 112 starts, which were made by docking it at random sites. It then tried 96 changes to the lowest. Another learned potential relaxed 144 more starts. DFT relaxed 5 of the proposed structures.", "known_errors": ["Against 9 binding energies of H, O and small molecules on Ru, Rh and Ir, derived from measurements, the mean absolute error was 0.33 eV (29% of the mean size) in rev-vdW-DF2, 0.49 (43%) in r²SCAN+rVV10, 0.33 (29%) in optB88-vdW and 0.29 (25%) in RPBE. In rev-vdW-DF2, all of them were too strong. RPBE's error is mostly that of NH₃ and two alkanes, which it binds too weakly or not at all. In rev-vdW-DF2, 7 differences between them of over 0.2 eV (0.61 on average) were 25% off, and 100% had the right sign. So rev-vdW-DF2 missed our pass mark (0.2 eV and 25%, with differences under 50% off and 85% right in sign). Trends between faces are barely tested. No measured case had a halogen, a precursor or a large ligand, or was on Mo or a compound.", "In all 26 whole reactions that were checked against tabulated enthalpies (of metal halides, carbonyls and RuO₄), all four methods put the way from the gaseous precursor to the film too far uphill, by a mean 1.6 to 1.9 eV a molecule (47% to 57% of the mean size). Their spread doesn't show this error, and how it's shared among the steps is unknown.", "A random 75 early fragments were searched again, about three times as hard and from another seed. In rev-vdW-DF2 that found a state over 0.1 eV lower (3% of a mean formation energy) in 6 of them, by at most 0.8 eV. The larger ones among them had had about 50 to 65 starts on PET-MAD, where later ones have 112."], "first_starts_that_became_something_else_on_PET-MAD": {"CoN(CO)* + O*": 1}, "formation_energy_eV": {"reaction": "Co(solid) + CH4(g) + 2 H2O(g) + NH3(g) → Co(CO)(NO)* + 5.5 H2(g)", "rev-vdW-DF2": 3.37, "r²SCAN+rVV10": 4.25, "optB88-vdW": 3.26, "RPBE": 4.8, "range": "1.54 eV, 39% of their mean size (0.99 eV without RPBE)", "signs": "agree"}, "in_rev-vdW-DF2": {"bonded": "Co to 3 Co; C to 3 Co; N to 3 Co", "bonds_to_the_slab_Å": {"Co1–Co(s)": [2.41, 2.42, 2.44], "C2–Co(s)": [1.89, 1.91, 1.96], "N4–Co(s)": [1.83, 1.85, 1.87]}, "own_bonds_Å": {"Co1–O3": 1.95, "C2–O3": 1.26, "Co1–O5": 1.89, "N4–O5": 1.32}, "bader_charge_e": -1.04, "bader_charges_e": {"Co1": 0.64, "C2": 0.34, "O3": -1.07, "N4": -0.4, "O5": -0.55}, "work_function_eV": {"clean": 5.21, "with_it": 5.22}, "d_band_centre_of_the_bonded_atoms_when_clean_eV": -1.39, "moment_of_the_cell_μB": {"clean": 106.89, "with_it": 105.11}, "largest_move_of_a_slab_atom_Å": 0.13, "wavenumbers_cm-1": "64 134 166 182 203 280 303 332 362 407 425 430 488 1021 1378", "poses_and_their_eV_above_it_on_the_structures_mesh": [["Co to 3 Co; C to 3 Co; N to 3 Co", 0.0], ["Co to 3 Co; C to 1 Co; N to 3 Co", 0.04], ["Co to 3 Co; C to 3 Co; N to 3 Co", 0.07], ["Co to 3 Co; C to 3 Co; N to 3 Co; O to 1 Co", 0.32]], "structure_Å": "Co1 0.00 0.00 1.94; C2 -1.18 2.04 1.28; O3 -1.00 1.59 2.45; N4 1.15 -2.14 1.18; O5 0.82 -1.65 2.36; Co(s) -1.32 -0.79 0.05; Co(s) 1.21 -0.75 -0.01; Co(s) 0.00 1.36 -0.04; Co(s) -2.53 1.36 0.04; Co(s) -1.27 3.52 0.11; Co(s) -0.07 -2.96 0.05; Co(s) 2.47 -2.94 0.12"}, "notes_on_the_results": {"doubts": ["It has a ligand that touches its Co only by another atom than the usual C, which is 2.45 Å away.", "It has a ligand that touches its Co only by another atom than the usual N, which is 2.55 Å away."]}, "run_times": ["a search for a fragment's poses with the learned potential PET-MAD (69 atoms): 621 s on 16 vCPUs (AMD EPYC).", "relaxations with a learned potential, and not DFT (69 atoms): 27 s on one shared H100.", "rev-vdW-DF2 relaxation of a slab, 6 runs (64 to 69 atoms): 82 to 753 s each on 16 vCPUs (AMD EPYC, Intel Xeon).", "rev-vdW-DF2 single point on a slab, with a search for lower electronic states, 4 runs (64 to 69 atoms): 138 to 360 s each on 16 vCPUs (AMD EPYC, Intel Xeon).", "r²SCAN+rVV10 single point on a slab, with a search for lower electronic states, 2 runs (64 to 69 atoms): 241 to 495 s each on 16 vCPUs (AMD EPYC).", "optB88-vdW single point on a slab, with a search for lower electronic states, 2 runs (64 to 69 atoms): 277 to 387 s each on 16 vCPUs (Intel Xeon).", "RPBE single point on a slab, with a search for lower electronic states, 2 runs (64 to 69 atoms): 124 to 145 s each on 16 vCPUs (AMD EPYC).", "rev-vdW-DF2 force constants of an adsorbate by finite differences in the DFT code (69 atoms): 1,153 s on 16 vCPUs (Intel Xeon)."]}